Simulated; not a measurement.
{"formula": "CuGaSe2", "space_group": "I-42d", "property": "Seebeck coefficient against doping and temperature", "of": {"carriers": "holes"}, "method": {"name": "Boltzmann equation at a constant relaxation time, on r²SCAN's bands with spin–orbit coupling", "program": "The DFT code and BoltzTraP2 26.3.1", "known_error": "In our tests on 18 doped crystals with gaps under 1 eV in r²SCAN, it missed 76 measured coefficients by 24 μV/K in the median, and nine in ten by under 100."}, "notes": ["BoltzTraP2 interpolated the bands from 160 k-points that symmetry leaves distinct, and misses further points near the edges by about 1 meV.", "The undoped values hang on the gap, and the coefficient above all on the assumption that electrons and holes have the same relaxation time. At 300 and 600 K they hold only for a perfect crystal, since a real one's defects can outnumber so few carriers. At 300 K the coefficient can be tens of μV/K off, since the sums count no state over 18 kT from the Fermi level.", "Each mass is that of one parabolic band with as many holes and the same conductivity or Seebeck coefficient. Those are of the holes alone, and count the undoped crystal's own among them.", "The values without an axis are for grains of all orientations side by side.", "While one sign of carrier conducts, the coefficient depends on how the relaxation time changes with energy, and not on its length. The second set of values has scattering in proportion to the density of states, which in doped crystals missed measurements by more, nearly always falling short, and sometimes had the wrong sign.", "Doping only moves the Fermi level in the static crystal's bands, which is crude at 10²¹ per cm³. Phonon drag and polarons are left out, and whether the crystal can be so doped or so heated isn't calculated.", "The remaining notes are on the crystal's structure and ground state.", "r²SCAN puts Cu's and Ag's filled d levels too high, so such a compound's gap is typically 0.6 to 1.1 eV too narrow, and can close."], "caution": "Some of these results are doubtful; see the notes after them.", "structure": {"cell": {"a": 5.608, "c": 11.097}, "sites": [["Cu", "4a", 0, 0, 0], ["Ga", "4b", 0, 0, 0.5], ["Se", "8d", 0.2464, 0.25, 0.125]], "relaxed_in": "r²SCAN", "starting_structure": "a measured one from the Crystallography Open Database"}, "values": {"net_doping_per_cm3": [1e+18, 1e+19, 1e+20, 1e+21], "seebeck_coefficient_microvolt_per_K": {"300 K": [468, 284, 148, 67], "600 K": [591, 436, 257, 120], "900 K": [-88, 461, 326, 160]}, "seebeck_coefficient_with_scattering_by_density_of_states_microvolt_per_K": {"300 K": [335, 155, 53, 27], "600 K": [-137, 280, 131, 48], "900 K": [-316, -264, 171, 73]}, "seebeck_coefficient_by_axis_microvolt_per_K": {"a": {"300 K": [495, 306, 151, 68], "600 K": [597, 444, 260, 121], "900 K": [-90, 463, 328, 161]}, "c": {"300 K": [434, 254, 142, 64], "600 K": [580, 424, 251, 118], "900 K": [-83, 457, 322, 159]}}, "conductivity_over_relaxation_time_1e18_per_ohm_m_s": {"300 K": [0.044, 0.42, 3.5, 29], "600 K": [0.035, 0.34, 3.2, 28], "900 K": [0.15, 0.31, 2.9, 26]}, "conductivity_over_relaxation_time_by_axis_1e18_per_ohm_m_s": {"a": {"300 K": [0.037, 0.36, 3.4, 29], "600 K": [0.033, 0.32, 3.1, 28], "900 K": [0.15, 0.3, 2.8, 25]}, "c": {"300 K": [0.06, 0.54, 3.8, 31], "600 K": [0.039, 0.38, 3.4, 29], "900 K": [0.16, 0.33, 3.0, 27]}}, "undoped_seebeck_coefficient_microvolt_per_K": {"300 K": -693, "600 K": -350, "900 K": -226}, "undoped_seebeck_coefficient_with_scattering_by_density_of_states_microvolt_per_K": {"300 K": -899, "600 K": -436, "900 K": -275}, "undoped_seebeck_coefficient_by_axis_microvolt_per_K": {"a": {"300 K": -731, "600 K": -355, "900 K": -228}, "c": {"300 K": -627, "600 K": -342, "900 K": -222}}, "undoped_conductivity_over_relaxation_time_1e18_per_ohm_m_s": {"300 K": 3e-05, "600 K": 0.019, "900 K": 0.21}, "undoped_conductivity_over_relaxation_time_by_axis_1e18_per_ohm_m_s": {"a": {"300 K": 2.8e-05, "600 K": 0.018, "900 K": 0.21}, "c": {"300 K": 3.3e-05, "600 K": 0.02, "900 K": 0.22}}, "undoped_carriers_of_each_sign_per_cm3": {"300 K": 83000000000000.0, "600 K": 6.3e+16, "900 K": 8.4e+17}, "fermi_level_below_the_valence_band_top_eV": {"300 K": [-0.07, 0.0, 0.08, 0.24], "600 K": [-0.22, -0.1, 0.03, 0.22], "900 K": [-0.37, -0.22, -0.04, 0.19]}, "conductivity_mass_in_electron_masses": {"300 K": [0.63, 0.67, 0.8, 0.96], "600 K": [0.83, 0.83, 0.88, 1.0], "900 K": [0.96, 0.96, 0.98, 1.1]}, "seebeck_mass_in_electron_masses": {"300 K": [0.82, 0.89, 1.3, 2.3], "600 K": [1.5, 1.5, 1.7, 2.3], "900 K": [1.9, 1.9, 2.0, 2.2]}, "highest_power_factor_over_relaxation_time_1e10_W_per_m_K2_s": {"300 K": 13, "600 K": 41, "900 K": 66}, "doping_at_that_power_factor_per_cm3": {"300 K": 1e+21, "600 K": 1e+21, "900 K": 1e+21}, "seebeck_coefficient_at_that_power_factor_microvolt_per_K": {"300 K": 67, "600 K": 120, "900 K": 160}, "with_a_coefficient_of_at_least_100_microvolt_per_K": {"highest_power_factor_over_relaxation_time_1e10_W_per_m_K2_s": {"300 K": 11}, "doping_at_that_power_factor_per_cm3": {"300 K": 3e+20}, "seebeck_coefficient_at_that_power_factor_microvolt_per_K": {"300 K": 101}}, "gap_of_these_bands_eV": 0.54}, "ground_state": {"method": "r²SCAN", "program": "dft", "energy_above_hull_meV_per_atom": 0, "magnetic_order": "none"}, "notes_on_the_results": {"notes": ["The undoped crystal's own electrons and holes change the coefficient by 10 μV/K or more up to 10¹⁸ per cm³ at 600 K and up to 10¹⁹ at 900 K, and the second set's often at heavier doping and lower temperature too. Those values, of which some even have their sign reversed, hang on the gap, and on giving electrons and holes the same relaxation time. r²SCAN usually makes a gap too narrow. HSE06 gives these bands a gap of 1.30 eV.", "The bands have a gap of 0.54 eV, against a gap of 0.57 eV without spin–orbit coupling.", "Within 0.3 eV of their top, the valence bands have maxima at Γ (one valley), at Γ (one valley, 0.09 eV lower) and at Γ (one valley, 0.20 eV lower).", "The highest power factor is sought among the dopings of 10¹⁷ to 10²¹ per cm³ that give the coefficient the carriers' own sign, and leave the Fermi level within 0.5 eV of the gap. At 300, 600 and 900 K it is still rising at one of those limits. At 300 K its coefficient is under 100 μV/K in size, so the carriers' own conduction of heat would leave a poor thermoelectric."]}, "run_times": {"this_property": ["r²SCAN+SOC single point with band energies, 4 runs (8 atoms, 5×5×5 k-mesh): from 20 s (bands at 16 k-points) to 46 s (bands at 76 k-points) on 16 vCPUs (AMD EPYC), summing to 2.2 min.", "BoltzTraP2, band interpolation and Boltzmann transport (8 atoms, 12 bands, 160 irreducible k-points): 10 s on 4 vCPUs (Intel Xeon).", "BoltzTraP2, band interpolation and search for valleys (8 atoms, 12 bands, 160 irreducible k-points): 10 s on 4 vCPUs (Intel Xeon).", "Together these used 37 vCPU-minutes."]}}